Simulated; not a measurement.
{"formula": "MgIrAsO6", "space_group": "P-31c", "property": "surface energy and work function", "of": {"face": "(1 0 -1 0)", "termination": "AsO2 (out of IrAsO4), with IrO2 (out of IrAsO4) at 1.32 Å and Mg2O4 at 2.84 Å beneath it as cut"}, "method": {"name": "r²SCAN on a slab", "program": "dft", "known_error": "In our r²SCAN tests on four faces of Fe and Ni, work functions were 0.25 to 1.0 eV too low, and Fe's mean surface energy matched measurement; other magnets' are untested."}, "notes": ["The slab was started in the crystal's magnetic order, and no other was tried at the face.", "The surface stress is rough: in our test on one face of a metal, it went from 0.8 to 1.9 N/m with the mesh and the thickness.", "The moments are sizes, for each element's outermost atoms, however deep those lie. Each is within a sphere whose radius is about 0.4 of its atom's shortest bond, so a change in that bond at the face changes the value by that alone.", "The cut isn't flat, but goes round some atoms.", "The cut breaks 9.1 As–O (1.84 Å) and 9.1 Mg–O (2.13 Å) bonds per nm², for the two new faces together.", "The slab is bare and stoichiometric. A learned potential (PET-OMat) chose its cut and starting positions, from which r²SCAN relaxed it. A reconstruction may have been missed, and no other thickness was tried.", "The values leave out spin–orbit coupling.", "The remaining notes are on the crystal's structure and ground state.", "Without a U, r²SCAN can turn an insulating oxide or halide with moments into a metal.", "The magnetic orders were compared without spin–orbit coupling, which is strong on Ir, and can change which is lowest.", "r²SCAN can give a metal moments that are too large, or that the real one lacks, and can choose the wrong order."], "caution": "The crystal's structure or ground state is in some doubt; see the notes after the results.", "structure": {"cell": {"a": 4.971, "c": 8.856}, "sites": [["Mg", "2b", 0, 0, 0], ["Ir", "2c", "1/3", "2/3", 0.25], ["As", "2d", "2/3", "1/3", 0.25], ["O", "12i", 0.0172, 0.3614, 0.6364]], "relaxed_in": "r²SCAN", "starting_structure": "a calculated one from the Alexandria database", "slab": {"atoms": 54, "thickness_A": 12.9, "surface_cell": {"a": 4.97, "b": 8.86, "gamma": 90.0}}}, "values": {"surface_energy_J_per_m2": 1.16, "work_function_eV": 6.48, "tensile_surface_stress_averaged_over_directions_N_per_m": -0.7, "outer_atoms_move_out_from_slab_middle_A": {"O": 0.24, "As": -0.39}, "moment_within_spheres_of_topmost_atoms_μB": {"Ir": 0.34}, "their_moment_within_spheres_in_the_crystal_μB": {"Ir": 0.75}}, "ground_state": {"method": "r²SCAN", "program": "dft", "energy_above_hull_meV_per_atom": 69, "magnetic_order": "antiferromagnetic"}, "notes_on_the_results": {"notes": ["The remaining notes are on the crystal's structure and ground state.", "Spin–orbit coupling takes the ground state's density of states at the Fermi level from 0.12 to 0.07 per eV per atom.", "By the formula's charges, its Ir has four 5d electrons, and in an octahedron spin–orbit coupling usually leaves such an ion with no moment (J = 0). So the real crystal may well have no moments on Ir, and no order of them. In our tests K₂OsBr₆ and Ba₂YIrO₆ kept their moments even with the coupling, though both are really non-magnetic (Warzanowski et al., doi:10.1103/PhysRevB.108.125120, 2023; and Hammerath et al., arXiv:1707.06027, 2017)."]}, "run_times": {"this_property": ["The learned potential PET-OMat, first guess at the structure, which DFT may not use (18 atoms): 16 s on 4 vCPUs (AMD EPYC).", "The learned potential PET-OMat, screening and relaxations of candidate slabs, 4 runs: from 89 s (at most 96 atoms, 1 face) to 6.8 min (at most 96 atoms, 11 faces) on 16 vCPUs, summing to 14 min.", "r²SCAN relaxation in a fixed cell, 3 runs (spin-polarised, cell with vacuum): from 3.7 min (72 atoms, 40 k-points, 7 steps) to 12 min (54 atoms, 40 k-points, 12 steps) on 16 vCPUs, summing to 26 min.", "r²SCAN single point, 6 runs (spin-polarised): from 4.3 min (72 atoms, 77 k-points, cell with vacuum) to 8.1 min (18 atoms, 1,232 k-points) on 16 vCPUs, summing to 37 min.", "r²SCAN single point with band energies (72 atoms, 55 k-points, bands at 22 k-points, spin-polarised, cell with vacuum): 4.0 min on 16 vCPUs (AMD EPYC).", "Together these used 22 vCPU-hours.", "These runs were for 3 cuts of its faces together."]}}